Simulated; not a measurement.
{"formula": "FeAlF6", "space_group": "R-3", "property": "orbital make-up of the electronic states", "method": {"name": "r²SCAN+U (U = 2.5 eV on Fe), with Löwdin's projections of the states", "program": "our DFT code", "known_error": "In our tests on eleven compounds of Cr to Ni, VASP's U, which acts on other orbitals than our DFT code's, gave the d states 1 to 9 points more of the valence edge, in one made the lowest empty state another band's, and moved the d states' centre up by up to 0.4 eV and the anion's p down by up to 0.6 in the five where those were compared, while another choice of orbitals often changes a share by 10 to 60% of itself."}, "notes": ["Our DFT code projects the states on free atoms' orbitals, made orthogonal by Löwdin's method, and our own script averages over energy, so counts and shares are approximate.", "A shell's centre is the mean energy of the middle 80% of its filled states, over all its element's atoms, and its marks are the means around their 10% and 90% points. Its count includes its share of the bonds, so a formally empty shell has one too.", "What a shell has below the lowest energy that is counted, as in the 2s bands of N, O and F, is left out, so its count can be short.", "Energies are from the valence-band top, and states are counted down to −12 eV. A shell may have gaps between its marks, so its centre is a mean and needn't be a level. Weight in a distant band can pull a mark far out, and the centre too.", "The U lowers the filled states of the shell that it acts on and raises the empty ones, so these figures depend on its size.", "The shares of the highest filled and the lowest empty state are means over any states that are degenerate with them. Those within 0.3 eV can differ, since a flatter band nearby can outweigh that state.", "The rest of the states lies in shells that aren't named, such as most elements' outer s, or in no orbital, as between the atoms. Most metals' empty p shells aren't projected on, so their neighbours' counts and shares take in part of that weight.", "The remaining notes are on the crystal's structure and ground state.", "In our tests on five chlorides and bromides, the gap in r²SCAN with a U was up to 1.5 eV too narrow. We have tested no fluoride, whose gap may be several eV too narrow.", "r²SCAN+U can choose the wrong magnetic order, or give one to a crystal that really has none."], "values": {"filled_shells": {"Fe 3d": {"electrons_per_atom": 5.5, "centre_eV": -4.73, "lower_mark_eV": -6.3, "upper_mark_eV": -0.9}, "Al 3p": {"electrons_per_atom": 0.5, "centre_eV": -3.2, "lower_mark_eV": -5.1, "upper_mark_eV": -1.5}, "F 2p": {"electrons_per_atom": 5.7, "centre_eV": -1.89, "lower_mark_eV": -4.4, "upper_mark_eV": -0.4}}, "shares_within_0.3_eV_of_the_valence_band_top_percent": {"F 2p": 79, "Fe 3d": 19, "the rest": 2}, "shares_within_0.3_eV_of_the_conduction_band_bottom_percent": {"Fe 3d": 92, "F 2p": 7}, "shares_of_the_highest_filled_state_percent": {"F 2p": 81, "Fe 3d": 17, "the rest": 2}, "shares_of_the_lowest_empty_state_percent": {"Fe 3d": 93, "F 2p": 6, "the rest": 1}}, "structure": {"cell": {"a": 4.987, "c": 12.973}, "sites": [["Fe", "3a", 0, 0, 0], ["Al", "3b", 0, 0, 0.5], ["F", "18f", 0.013, 0.4046, 0.247]], "relaxed_in": "r²SCAN+U (U = 2.5 eV on Fe)", "starting_structure": "a calculated one from the Alexandria database"}, "ground_state": {"method": "r²SCAN+U", "program": "our DFT code", "energy_above_hull_meV_per_atom": 13, "magnetic_order": "antiferromagnetic"}, "run_times": {"this_property": ["Our DFT code, r²SCAN+U single point with density of states (16 atoms, 6×6×6 k-mesh, 13×13×13 k-mesh for the density of states, spin-polarised): 35 s on 16 vCPUs (AMD EPYC)."]}}